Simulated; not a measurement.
{"material": "amorphous SiO₂/largely crystalline HfO₂ with an oxide layer of 75% Th and 25% Mo", "family": "dipole layers between amorphous silica and largely crystalline hafnia", "design": {"dopant": "Mo", "codopant": "Th", "share": 75}, "added_cations_1e14_per_cm2": {"Mo": 1.81, "Th": 5.44}, "method": "Learned potentials made this structure. NEP89 quenched the two films, and PET-MAD relaxed them, and then, with every mass set to 25 u, melted the middle of the stack at 5000 K, held it at 3200 K for 4.5 ps, cooled it to 1400 K in 9 ps and then to 100 K, and relaxed it. r²SCAN at 500 eV (PAW, Γ point, dipole correction) then relaxed it for up to 12 steps, towards 0.12 eV/Å. Atoms tagged 0 stayed where the potentials put them, and those tagged 2 moved as one body. The undoped stacks' and crystalline oxides' values were calculated beforehand in the DFT code, with the same PAW files. A threshold shift is the vacuum step of a blank, which is the same stack with a layer of HfO₂, less this stack's.", "check_against_measurements": "This method missed its check: for six elements, differences between mean shifts were 0.32 V off, where 0.25 was allowed and predicting no change gives 0.44. That supports a large change's direction, and not its size. The other quantities are unchecked. No measured shift was compared for Mo. No measured shift was compared for Th.", "limits": "There is no silicon channel, gate metal or fixed charge, and the layer was put at the interface by hand. The potentials have no explicit long-range electrostatics. PET-MAD's energies favour large dipoles more than r²SCAN's do, so it probably exaggerates differences between layers. The slab's free faces can set its gap. The melt's height is fixed by an assumed volume for each oxide, which the added thickness mostly repeats.", "note": "This is one small glass. Its step scatters from glass to glass by 0.6 to 1.2 V, depending on the layer, so only the mean of many is a prediction. A state's shares are as the DFT code divides it among the atoms, and another division would give other shares.", "zero_of_the_shifts": "The blank only adds HfO₂ to HfO₂, which should shift nothing, yet its vacuum step lies 0.26 ± 0.05 V from that of the stack with no layer, for an unknown cause. So the zero of these shifts is unsure by about that much, and those from the blank were mostly more negative than the measured ones.", "threshold_shift_of_all_cells_V": {"mean": -0.302, "standard_error": 0.068, "cells": 125, "mean_from_the_stack_with_no_layer": -0.033}, "r2SCAN": {"vacuum_step_hafnia_less_silica_eV": -0.517, "slab_gap_eV": 1.73, "highest_filled_state_shares": {"Si": 0.0, "O": 0.93, "Hf": 0.06, "Th": 0.01, "Mo": 0.0}, "lowest_empty_state_shares": {"Si": 0.01, "O": 0.39, "Hf": 0.0, "Th": 0.02, "Mo": 0.58}, "threshold_shift_V": -1.266, "largest_force_left_eV_per_angstrom": 0.116, "dopants": {"Mo": {"effective_coordination_number": 4.24, "oxygen_bond_angstrom": 1.82, "share_of_its_oxygens_on_Si": 0.3, "share_of_its_oxygens_on_Hf": 0.2}, "Th": {"effective_coordination_number": 5.57, "oxygen_bond_angstrom": 2.324, "share_of_its_oxygens_on_Si": 0.25, "share_of_its_oxygens_on_Hf": 0.54}}, "Si_O_Si_bridges": 42, "oxygens_on_one_Si": 12, "O_O_bonds": 0}, "structure_from_the_learned_potentials": {"cell_angstrom": [10.5, 10.5, 30.0], "elements": "Si Si Si O O Si O Si O O O O O Si O Si O Si O O O Si O O Si O O O O O Si Si Si O Si Si O Si O O O O Si O Si O O O O O Si Si O O O Si Si O O O Si O O Si O O O O O O O O O O Hf O Hf Hf Hf O O Hf O O O O O O Hf Hf O Hf Hf O O Hf Hf O O Hf Hf Hf O O O Hf O Hf O Hf Hf O O O O O Hf O O Hf O O O O O O O O O O Hf O O O O O Hf O O Hf O O O Hf O O Th O O O O O O Mo Th O Th O O Mo O Th O O Th O O O Th O", "tags": "01111111100001010101110111110010001100111110011111000000000100001001011121112222112112211221212212122121211122121112112211112121121122212122222111111111111111111111111111", "positions_angstrom": [[6.223, 4.49, 6.524], [6.247, 4.475, 9.675], [8.433, 2.491, 10.733], [4.374, 2.113, 15.341], [7.147, 0.809, 14.319], [1.354, 5.521, 10.851], [1.022, 4.834, 9.424], [10.05, 5.81, 13.233], [8.645, 5.095, 13.574], [4.187, 0.811, 5.874], [7.568, 8.087, 5.976], [6.368, 3.982, 8.052], [7.666, 4.291, 5.776], [5.3, 6.952, 13.675], [9.73, 7.758, 7.457], [3.405, 3.12, 14.509], [4.166, 2.169, 8.068], [3.997, 9.41, 13.973], [9.373, 4.705, 7.711], [8.895, 2.309, 12.284], [4.134, 3.327, 12.997], [3.322, 0.208, 11.449], [4.89, 8.663, 6.329], [3.92, 7.831, 13.572], [9.292, 8.384, 11.81], [6.547, 6.052, 10.021], [0.113, 9.182, 11.261], [6.571, 9.159, 10.416], [3.679, 10.112, 8.167], [10.27, 10.38, 7.184], [7.248, 10.308, 9.432], [9.988, 9.17, 8.198], [6.169, 7.696, 6.784], [6.127, 0.39, 8.349], [7.014, 7.617, 9.906], [4.199, 4.552, 11.92], [9.416, 6.224, 5.427], [9.2, 7.764, 5.922], [9.65, 3.06, 9.862], [0.119, 5.189, 11.834], [4.31, 10.33, 12.681], [2.769, 9.321, 10.791], [1.383, 8.67, 10.341], [8.571, 9.499, 8.875], [10.389, 3.931, 8.723], [8.494, 7.55, 10.653], [7.843, 1.072, 10.23], [7.261, 3.601, 10.604], [1.482, 7.09, 10.542], [8.491, 9.627, 12.539], [9.216, 4.729, 6.081], [3.746, 9.859, 6.547], [6.428, 7.874, 8.408], [5.076, 3.48, 5.919], [2.205, 9.547, 6.007], [0.645, 10.102, 5.851], [0.906, 2.618, 6.182], [0.977, 9.071, 8.818], [0.717, 1.18, 5.379], [4.831, 4.197, 10.45], [3.995, 2.358, 6.448], [5.842, 6.102, 6.486], [2.51, 2.918, 6.056], [4.596, 0.791, 8.83], [4.325, 0.938, 10.395], [0.59, 2.769, 7.802], [10.373, 3.712, 5.505], [2.027, 1.034, 11.887], [10.183, 8.895, 5.156], [7.998, 5.268, 16.635], [6.513, 3.413, 18.825], [2.708, 5.055, 11.575], [9.644, 4.657, 23.022], [2.668, 8.839, 19.512], [0.654, 4.836, 19.195], [2.308, 5.994, 19.028], [0.895, 0.522, 23.315], [6.144, 8.43, 24.412], [2.64, 3.184, 24.414], [6.144, 9.904, 23.023], [4.446, 3.196, 20.635], [9.605, 2.271, 20.697], [6.143, 1.932, 22.829], [0.899, 0.8, 21.227], [4.412, 0.657, 21.223], [4.392, 1.887, 24.787], [0.893, 1.892, 24.787], [6.052, 0.762, 19.096], [6.233, 2.238, 20.699], [9.643, 3.186, 24.414], [2.645, 9.907, 23.028], [9.512, 7.388, 20.71], [6.14, 3.183, 24.414], [9.516, 2.538, 14.991], [0.894, 7.14, 24.788], [9.646, 8.435, 24.416], [4.242, 10.164, 19.442], [2.644, 1.934, 22.829], [9.707, 0.762, 19.305], [4.393, 0.52, 23.314], [4.391, 5.769, 23.307], [7.933, 10.119, 19.232], [6.146, 7.181, 22.825], [4.36, 6.294, 21.157], [7.889, 1.888, 24.785], [0.928, 10.007, 19.647], [4.362, 9.943, 17.403], [2.755, 2.235, 20.811], [7.894, 7.137, 24.781], [0.893, 5.774, 23.311], [6.238, 6.998, 20.638], [0.889, 4.334, 24.841], [7.919, 3.238, 20.973], [2.626, 0.968, 19.276], [9.662, 6.19, 19.051], [4.392, 4.328, 24.835], [1.794, 5.762, 15.96], [0.784, 5.961, 21.143], [9.649, 1.936, 22.831], [2.644, 8.433, 24.414], [9.621, 8.801, 18.946], [4.883, 5.121, 17.234], [0.076, 10.422, 15.107], [1.07, 3.339, 20.562], [7.892, 4.33, 24.837], [7.938, 6.056, 21.236], [9.646, 9.907, 23.027], [0.733, 8.473, 20.958], [2.638, 9.886, 14.646], [6.142, 4.654, 23.022], [2.478, 7.119, 20.638], [8.114, 8.772, 15.163], [4.395, 7.135, 24.781], [2.642, 7.184, 22.827], [9.654, 7.186, 22.828], [8.095, 0.864, 17.292], [7.892, 5.769, 23.31], [5.173, 8.36, 19.531], [2.64, 4.656, 23.026], [7.893, 0.519, 23.314], [4.396, 9.577, 24.839], [7.892, 9.579, 24.84], [0.896, 9.582, 24.844], [1.387, 9.177, 16.076], [9.764, 3.239, 18.809], [6.671, 3.18, 16.177], [5.868, 0.927, 16.53], [6.453, 7.976, 13.035], [0.248, 7.542, 16.303], [5.139, 5.669, 12.684], [7.701, 8.496, 20.527], [1.008, 10.381, 17.563], [2.839, 7.545, 16.369], [6.508, 4.582, 17.537], [7.702, 3.263, 14.125], [5.367, 9.547, 14.927], [10.066, 1.789, 17.125], [7.078, 8.904, 17.63], [6.667, 6.28, 18.621], [7.212, 9.489, 13.932], [5.704, 6.727, 15.212], [8.743, 7.32, 17.272], [3.186, 4.599, 15.151], [7.865, 0.709, 21.064], [0.425, 1.245, 13.413], [1.917, 2.461, 14.353], [0.654, 5.662, 14.369], [9.756, 7.391, 12.976], [4.995, 7.681, 17.195], [0.947, 4.498, 17.197]]}, "structure_after_r2SCAN": {"cell_angstrom": [10.5, 10.5, 30.0], "elements": "Si Si Si O O Si O Si O O O O O Si O Si O Si O O O Si O O Si O O O O O Si Si Si O Si Si O Si O O O O Si O Si O O O O O Si Si O O O Si Si O O O Si O O Si O O O O O O O O O O Hf O Hf Hf Hf O O Hf O O O O O O Hf Hf O Hf Hf O O Hf Hf O O Hf Hf Hf O O O Hf O Hf O Hf Hf O O O O O Hf O O Hf O O O O O O O O O O Hf O O O O O Hf O O Hf O O O Hf O O Th O O O O O O Mo Th O Th O O Mo O Th O O Th O O O Th O", "tags": "01111111100001010101110111110010001100111110011111000000000100001001011121112222112112211221212212122121211122121112112211112121121122212122222111111111111111111111111111", "positions_angstrom": [[6.223, 4.49, 6.524], [6.162, 4.469, 9.66], [8.361, 2.526, 10.691], [3.817, 1.668, 15.14], [6.815, 0.58, 14.084], [1.311, 5.489, 10.846], [1.046, 4.798, 9.409], [10.016, 5.734, 13.199], [8.524, 5.215, 13.506], [4.187, 0.811, 5.874], [7.568, 8.087, 5.976], [6.368, 3.982, 8.052], [7.666, 4.291, 5.776], [5.304, 6.696, 13.504], [9.73, 7.758, 7.457], [3.043, 2.827, 14.32], [4.166, 2.169, 8.068], [3.818, 9.088, 13.784], [9.373, 4.705, 7.711], [8.771, 2.344, 12.239], [3.876, 3.107, 12.867], [3.268, 0.118, 11.383], [4.89, 8.663, 6.329], [3.891, 7.506, 13.364], [9.298, 8.3, 11.781], [6.408, 6.055, 10.029], [0.077, 9.185, 11.238], [6.562, 9.149, 10.412], [3.679, 10.112, 8.167], [10.27, 10.38, 7.184], [7.242, 10.297, 9.426], [9.988, 9.17, 8.198], [6.169, 7.696, 6.784], [6.127, 0.39, 8.349], [6.965, 7.592, 9.918], [4.097, 4.357, 11.853], [9.416, 6.224, 5.427], [9.2, 7.764, 5.922], [9.602, 3.063, 9.83], [0.055, 5.121, 11.784], [4.218, 10.138, 12.614], [2.788, 9.201, 10.719], [1.357, 8.634, 10.329], [8.571, 9.499, 8.875], [10.389, 3.931, 8.723], [8.467, 7.481, 10.636], [7.822, 1.08, 10.204], [7.202, 3.633, 10.574], [1.357, 7.059, 10.539], [8.422, 9.51, 12.468], [9.216, 4.729, 6.081], [3.746, 9.859, 6.547], [6.428, 7.874, 8.408], [5.076, 3.48, 5.919], [2.205, 9.547, 6.007], [0.645, 10.102, 5.851], [0.906, 2.618, 6.182], [0.977, 9.071, 8.818], [0.717, 1.18, 5.379], [4.741, 4.074, 10.369], [3.995, 2.358, 6.448], [5.842, 6.102, 6.486], [2.51, 2.918, 6.056], [4.596, 0.791, 8.83], [4.317, 0.889, 10.396], [0.59, 2.769, 7.802], [10.373, 3.712, 5.505], [1.933, 0.908, 11.727], [10.183, 8.895, 5.156], [7.606, 4.681, 16.26], [5.866, 2.876, 18.362], [2.685, 5.067, 11.551], [9.098, 4.139, 22.656], [2.194, 8.344, 19.243], [0.053, 4.28, 18.86], [1.652, 5.587, 18.454], [0.349, 0.004, 22.949], [5.598, 7.912, 24.046], [2.094, 2.666, 24.048], [5.598, 9.386, 22.657], [3.882, 2.715, 20.273], [9.008, 1.763, 20.366], [5.597, 1.414, 22.464], [0.395, 0.256, 20.883], [3.879, 0.178, 20.87], [3.846, 1.369, 24.421], [0.348, 1.374, 24.422], [5.557, 0.274, 18.799], [5.65, 1.745, 20.36], [9.098, 2.668, 24.049], [2.099, 9.389, 22.663], [8.962, 6.884, 20.339], [5.595, 2.665, 24.048], [9.177, 2.245, 14.848], [0.348, 6.622, 24.422], [9.101, 7.917, 24.05], [3.71, 9.696, 19.104], [2.098, 1.416, 22.463], [9.25, 0.282, 18.957], [3.848, 0.002, 22.948], [3.845, 5.251, 22.942], [7.468, 9.659, 18.873], [5.601, 6.663, 22.459], [3.817, 5.812, 20.743], [7.344, 1.37, 24.42], [0.41, 9.46, 19.322], [3.913, 9.586, 17.088], [2.198, 1.725, 20.46], [7.349, 6.619, 24.415], [0.347, 5.256, 22.946], [5.731, 6.536, 20.3], [0.344, 3.816, 24.475], [7.319, 2.75, 20.59], [2.101, 0.48, 18.917], [9.147, 5.703, 18.672], [3.846, 3.81, 24.47], [1.532, 5.295, 16.068], [0.291, 5.401, 20.75], [9.104, 1.418, 22.465], [2.098, 7.915, 24.048], [9.106, 8.314, 18.631], [4.362, 4.842, 17.014], [-0.163, 10.172, 14.808], [0.51, 2.8, 20.218], [7.346, 3.812, 24.471], [7.396, 5.554, 20.863], [9.1, 9.389, 22.662], [0.219, 7.904, 20.597], [2.376, 9.41, 14.348], [5.597, 4.136, 22.656], [1.936, 6.572, 20.227], [7.905, 8.687, 15.033], [3.849, 6.617, 24.415], [2.096, 6.666, 22.462], [9.108, 6.668, 22.462], [7.622, 0.503, 16.996], [7.346, 5.251, 22.944], [4.7, 7.894, 19.147], [2.095, 4.138, 22.66], [7.348, 0.001, 22.949], [3.85, 9.059, 24.473], [7.346, 9.061, 24.474], [0.35, 9.064, 24.478], [1.008, 8.73, 15.729], [9.141, 2.786, 18.516], [5.974, 2.952, 15.726], [5.425, 0.709, 16.346], [6.386, 7.772, 12.851], [-0.14, 7.14, 16.132], [5.184, 5.321, 12.64], [7.183, 8.017, 20.199], [0.565, 9.816, 17.262], [2.484, 7.167, 16.116], [5.968, 4.19, 17.215], [7.542, 3.396, 14.128], [5.163, 9.222, 14.776], [9.725, 1.347, 16.846], [6.68, 8.436, 17.317], [6.327, 5.819, 18.245], [7.03, 9.347, 13.75], [5.743, 6.416, 15.025], [8.302, 6.839, 16.88], [2.896, 4.246, 15.086], [7.381, 0.229, 20.711], [0.139, 1.013, 13.114], [1.525, 2.313, 14.051], [0.541, 5.384, 14.349], [9.881, 7.359, 12.943], [4.62, 7.386, 16.858], [0.55, 3.738, 16.95]]}, "run_times": ["melt and quench of 2 cells with the learned potential PET-MAD, 64 runs (170 atoms): 2,316 to 6,025 s each on 4 vCPUs (AMD EPYC, Intel Xeon).", "r²SCAN relaxation, 127 runs (170 atoms): 137 to 1,621 s each on 16 vCPUs (AMD EPYC, Intel Xeon).", "HSE06 single point, 4 runs (170 atoms): 528 to 2,302 s each on 16 vCPUs (AMD EPYC, Intel Xeon)."]}